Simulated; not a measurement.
{"formula": "Ca3GeSi2O9", "space_group": "P-1", "property": "Bader charges", "method": {"name": "r²SCAN, with Bader's analysis of the density", "program": "our DFT code", "known_error": "In our tests on over 100 crystals, our DFT code's and VASP's mean charges of an element differed by 0.01 e in the median, and by about 0.3 e at most, in perchlorates, where our DFT code's match a calculation with all the electrons."}, "notes": ["Sites are numbered by element in the order of the structure's list, and are given only where an element's atoms differ by 0.05 e or more.", "A Bader charge is not an oxidation state: in a salt it's usually smaller, and in an alloy it also counts how the atoms share the space.", "Our own script averages the atoms' charges, and gives any maximum of the density on a bond between two like atoms of a non-metal or metalloid to those atoms.", "The remaining notes are on the crystal's structure and ground state.", "The gap in r²SCAN is typically 20 to 30% too narrow, by our tests."], "structure": {"cell": {"a": 7.141, "b": 7.398, "c": 7.987, "alpha": 103.35, "beta": 95.09, "gamma": 90.45}, "sites": [["Ca", "2i", 0.0323, 0.2564, 0.0067], ["Ca", "2i", 0.2659, 0.9206, 0.7099], ["Ca", "2i", 0.2668, 0.4319, 0.7074], ["Ge", "2i", 0.2279, 0.109, 0.3183], ["Si", "2i", 0.2265, 0.5522, 0.3191], ["Si", "2i", 0.4436, 0.7722, 0.1017], ["O", "2i", 0.0228, 0.0333, 0.1874], ["O", "2i", 0.0334, 0.5671, 0.2013], ["O", "2i", 0.238, 0.1259, 0.5347], ["O", "2i", 0.2305, 0.6358, 0.5229], ["O", "2i", 0.2738, 0.3306, 0.2801], ["O", "2i", 0.2989, 0.7237, 0.9304], ["O", "2i", 0.3323, 0.2362, 0.9064], ["O", "2i", 0.4024, 0.6383, 0.2368], ["O", "2i", 0.4158, 0.9874, 0.2156]], "relaxed_in": "r²SCAN", "starting_structure": "a calculated one from the Materials Project"}, "values": {"mean_charges_e": {"Ca": 1.64, "Ge": 2.48, "Si": 3.31, "O": -1.56}, "charges_of_unlike_sites_e": {"O1": -1.38, "O2": -1.63, "O3": -1.35, "O4": -1.63, "O5": -1.55, "O6": -1.63, "O7": -1.61, "O8": -1.7, "O9": -1.52}, "mean_basin_volumes_Å3": {"Ca": 12.2, "Ge": 8.2, "Si": 2.9, "O": 17.1}}, "ground_state": {"method": "r²SCAN", "program": "our DFT code", "energy_above_hull_meV_per_atom": 10, "magnetic_order": "none"}, "run_times": {"this_property": ["Our DFT code, r²SCAN single point with Bader charges (30 atoms, 96 k-points): 44 s on 16 vCPUs (AMD EPYC)."]}}